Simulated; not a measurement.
{"formula": "NbH", "space_group": "Cccm", "property": "Seebeck coefficient against doping and temperature", "of": {"carriers": "electrons"}, "method": {"name": "Boltzmann equation at a constant relaxation time, on r²SCAN's bands with spin–orbit coupling", "program": "The DFT code and BoltzTraP2 26.3.1", "known_error": "In our tests on six undoped semimetals at 300 K, it had the wrong sign in four, and missed the measured coefficients by 9 to 177 μV/K. In later tests with the DFT code on ScAs and WSi₂, whose bands overlap by over 1 eV, it had the right signs, and missed their small coefficients by up to 7 μV/K. Our only test on a doped crystal whose bands overlap by over 0.1 eV in r²SCAN was Cu₃SbSe₄, which is really a semiconductor, and there it missed measured coefficients by up to 340 μV/K."}, "notes": ["Each mass is that of one parabolic band with as many electrons and the same conductivity or Seebeck coefficient. Those are of the electrons alone, and count the undoped crystal's own among them.", "The values without an axis are for grains of all orientations side by side.", "While one sign of carrier conducts, the coefficient depends on how the relaxation time changes with energy, and not on its length. The second set of values has scattering in proportion to the density of states, which in doped crystals missed measurements by more, nearly always falling short, and sometimes had the wrong sign. Among undoped semimetals it had the measured sign in CoSi, NbP, NbAs, TaAs and ScAs, but on r²SCAN's bands not in Fe₂VAl.", "Doping only moves the Fermi level in the static crystal's bands, which is crude at 10²¹ per cm³. Phonon drag and polarons are left out, and whether the crystal can be so doped or so heated isn't calculated."], "caution": "Some of these results are doubtful; see the notes after them.", "structure": {"cell": {"a": 3.506, "b": 4.828, "c": 4.906}, "sites": [["Nb", "4e", 0.25, 0.25, 0], ["H", "4a", 0, 0, 0.25]], "relaxed_in": "r²SCAN", "starting_structure": "a calculated one from the Materials Cloud three-dimensional crystals database, as copied in the data set Massive Atomic Diversity"}, "values": {"seebeck_coefficient_microvolt_per_K": null}, "ground_state": {"method": "r²SCAN", "program": "dft", "energy_above_hull_meV_per_atom": 0, "magnetic_order": "none"}, "notes_on_the_results": {"notes": ["The interpolation misses further points by about 23 meV and puts a band edge 99 meV beyond every calculated level, which is more than our check allows. So the figures are only a guide, and aren't counted as this crystal's values.", "The undoped crystal's own electrons and holes change the coefficient by 10 μV/K or more up to 10²¹ per cm³ at 300 K, up to 10²¹ at 600 K and up to 10²¹ at 900 K, and the second set's often at heavier doping and lower temperature too. Those values hang on the overlap, and on giving electrons and holes the same relaxation time. r²SCAN can close a real gap.", "The bands have an overlap of 3.20 eV, against an overlap of 3.08 eV without spin–orbit coupling. A narrow gap or an overlap can change much with the method, and these results with it.", "Within 0.3 eV of their bottom, the conduction bands have minima at a point near k = (0.16, 0.48, 0.5) (4 valleys) and at a point near k = (0.38, 0, 0) (2 valleys, 0.24 eV higher). Here k is in the reciprocal axes of the conventional cell. Valleys with a barrier of under 15 meV between them count as one.", "BoltzTraP2 interpolated the bands from 695 k-points that symmetry leaves distinct, and misses further points in and around the overlap by about 23 meV.", "If the real crystal has a gap, even HSE06 may leave it too narrow or closed, since the structure was relaxed without one, which can move the bonds that set it.", "The undoped values hang on the overlap, and the coefficient above all on the assumption that electrons and holes have the same relaxation time. At 300, 600 and 900 K the two sets disagree even in its sign, so the bands alone don't settle it.", "The highest power factor is sought among the dopings of 10¹⁷ to 10²¹ per cm³ that give the coefficient the carriers' own sign, and leave the Fermi level within 0.5 eV of the overlap. At 300, 600 and 900 K it is still rising at one of those limits. At 300, 600 and 900 K its coefficient is under 100 μV/K in size, so the carriers' own conduction of heat would leave a poor thermoelectric."]}, "run_times": {"this_property": ["r²SCAN+SOC single point with band energies, 3 runs (4 atoms, 1,152 k-points): from 8 s (bands at 180 k-points) to 13 s (bands at 261 k-points) on 16 vCPUs (AMD EPYC), summing to 29 s.", "BoltzTraP2, band interpolation and Boltzmann transport (4 atoms, 10 bands, 695 irreducible k-points): 18 s on 4 vCPUs (AMD EPYC).", "BoltzTraP2, band interpolation and search for valleys (4 atoms, 10 bands, 695 irreducible k-points): 10 s on 4 vCPUs (AMD EPYC).", "Together these used 9.6 vCPU-minutes."]}}